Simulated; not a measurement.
{"title": "Ga dissolved in θ-TaN", "series": ["Ga in conducting nitrides, between the sites", "Ga in conducting nitrides, on a metal's site", "Ga in conducting nitrides, on a non-metal's site", "Guests in θ-TaN, between the sites", "Guests in θ-TaN, on the N site", "Guests in θ-TaN, on the Ta site"], "method": "Plane-wave PAW DFT in our DFT code, in a neutral periodic cell of the ideal crystal, of fixed size, at 0 K, with no zero-point energy or spin–orbit coupling. The learned potential PET-OMat-S 1.0 proposed starting structures, and gives none of the values. r²SCAN relaxed them with quicker settings: a 2×2×2 k-mesh, a smearing of 0.2 eV, coarser grids, larger cores for a host's late metals, and plane waves that fade out around 390 eV. r²SCAN's energies are single points at those structures, on a 6×6×6 mesh (interpolated from a coarser one) with that cutoff at 510 eV and a search for lower electronic and magnetic states, and are extrapolated from a smearing of 0.1 eV to none. PBEsol, RPBE and optB86b-vdW gave single points on the coarse mesh, with spin only where r²SCAN has moments and with those structures stretched to each one's own lattice, and take r²SCAN's correction for the mesh. Tantalum has 13 valence electrons.", "definitions": "A solution energy is that of putting one guest atom in the crystal, and is positive where that costs energy. The guest comes from orthorhombic (α) Ga. A removed host atom goes to a reservoir at either of two limits. Each is where the host meets that pure element (body-centred cubic Ta; N₂ gas) or, if that comes first, where the other element's vacancies cost nothing. Each method has its own limits, which are named as in r²SCAN. These are outer bounds, which ignore antisites, the host's other compounds and any that the guest would form. A relaxation volume is by how much the defect would swell the crystal at a fixed shape (which the bulk modulus also assumes), from the cell's pressure. The strain energy is roughly what that swelling would take off the solution energy, and hasn't been taken off. A route's highest saddle includes the making of any vacancy, and so is its activation energy in equilibrium, along its easiest direction. Routes and sites that aren't listed aren't compared, and may be lower.", "known_errors": "These solution energies haven't been checked against measurements. Interstitials' barriers in compounds haven't been checked against measurements. In compounds, activation energies were on average 51% off the measured ones, and 9 of 10 were too high. That misses our mark for the values. In tests, a final mesh 1.6 times as dense moved 9 solution energies by 0.03 eV on average (0.9% of their size, and 0.06 eV at most). Cells of twice the size moved 15 solution energies by 0.05 eV on average (1.4% of their size, and 0.19 eV at most). VASP in our DFT code's place moved 9 solution energies by 0.01 eV on average (0.3% of their size, and 0.03 eV at most).", "doubts": ["Some of these results are doubtful; see the notes after them."], "host": {"name": "θ-TaN", "structure": "WC type", "space_group": "P-6m2 (187)", "r²SCAN lattice constants, Å": [2.936, 2.936, 2.885], "r²SCAN bulk modulus, GPa": 357, "supercell": "128 sites, at least 11.54 Å from their images", "formation energy, eV per atom": {"r²SCAN": -1.33, "PBEsol": -1.33, "RPBE": -0.94, "optB86b-vdW": -1.33}, "r²SCAN mean Bader charges, e": {"Ta": 1.66, "N": -1.66}, "r²SCAN chemical potentials, in eV from the pure elements'": {"Ta-rich": {"Ta": 0.0, "N": -2.65}, "N-rich": {"Ta": -2.65, "N": 0.0}}}, "sites": {"on the Ta site": {"solution energy, eV": {"against pure Ta": {"r²SCAN": 4.29, "PBEsol": 3.99, "RPBE": 3.79, "optB86b-vdW": 4.03}, "Ta-rich": {"r²SCAN": 4.29, "PBEsol": 3.99, "RPBE": 3.79, "optB86b-vdW": 4.03}, "N-rich": {"r²SCAN": 1.63, "PBEsol": 1.32, "RPBE": 1.9, "optB86b-vdW": 1.36}}, "agreement": "r²SCAN, PBEsol, RPBE and optB86b-vdW put its value against pure Ta from 3.79 to 4.29 eV, a spread of 12% of r²SCAN's value.", "in r²SCAN": {"guest's nearest atoms' distances, Å": {"N": [2.31, 2.31, 2.33, 2.33, 2.33, 2.33], "Ta": [2.88, 2.88, 2.89, 2.89, 2.9, 2.9, 2.92, 2.92]}, "guest's Bader charge, e": 0.94, "guest's Bader volume, Å³": 10.4, "guest's moment, μB": 0.0, "relaxation volume, Å³": 0.3, "those distances in the perfect crystal, Å": {"N": [2.23, 2.23, 2.23, 2.23, 2.23, 2.23], "Ta": [2.88, 2.88]}, "guest's distance from the site, Å": 0.02, "largest move of a host atom, Å": 0.11, "strain energy of the fixed cell, eV": 0.0, "atoms around the guest (x y z from it, Å)": "N 0.00 1.73 1.53; N 0.00 1.73 -1.54; N -1.51 -0.89 1.54; N 1.51 -0.89 1.54; N -1.51 -0.89 -1.54; N 1.51 -0.89 -1.54; Ta 0.00 -0.02 2.88; Ta 0.00 -0.02 -2.88; Ta -1.45 2.50 0.00; Ta 1.45 2.50 0.00; Ta -2.90 -0.02 0.00; Ta 2.90 -0.02 0.00; Ta -1.45 -2.53 0.00; Ta 1.46 -2.53 0.00"}}, "on the N site": {"solution energy, eV": {"against pure N": {"r²SCAN": 8.61, "PBEsol": 8.43, "RPBE": 7.64, "optB86b-vdW": 8.41}, "Ta-rich": {"r²SCAN": 5.96, "PBEsol": 5.76, "RPBE": 5.75, "optB86b-vdW": 5.74}, "N-rich": {"r²SCAN": 8.61, "PBEsol": 8.43, "RPBE": 7.64, "optB86b-vdW": 8.41}}, "agreement": "r²SCAN, PBEsol, RPBE and optB86b-vdW put its value against pure N from 7.64 to 8.61 eV, a spread of 11% of r²SCAN's value.", "in r²SCAN": {"guest's nearest atoms' distances, Å": {"Ta": [2.35, 2.35, 2.35, 2.35, 2.35, 2.35], "N": [2.94, 2.94, 2.98, 2.98, 2.98, 2.98, 2.98, 2.98]}, "guest's Bader charge, e": -0.85, "guest's Bader volume, Å³": 12.9, "guest's moment, μB": 0.0, "relaxation volume, Å³": 13.6, "those distances in the perfect crystal, Å": {"Ta": [2.23, 2.23, 2.23, 2.23, 2.23, 2.23], "N": [2.88, 2.88]}, "guest's distance from the site, Å": 0.0, "largest move of a host atom, Å": 0.13, "strain energy of the fixed cell, eV": 0.15, "atoms around the guest (x y z from it, Å)": "Ta 1.56 0.90 1.51; Ta -1.56 0.90 -1.51; Ta 1.56 0.90 -1.51; Ta -1.56 0.90 1.51; Ta 0.00 -1.80 -1.51; Ta 0.00 -1.80 1.51; N 0.00 0.00 -2.94; N 0.00 0.00 2.94; N 1.50 2.57 0.00; N -1.50 2.57 0.00; N 2.98 0.02 0.00; N 1.47 -2.59 0.00; N -1.48 -2.59 0.00; N -2.98 0.02 0.00"}}, "added, as an interstitial": {"solution energy, eV": {"r²SCAN": 10.61, "PBEsol": 10.41, "RPBE": 9.98, "optB86b-vdW": 10.3}, "agreement": "r²SCAN, PBEsol, RPBE and optB86b-vdW put it from 9.98 to 10.61 eV, a spread of 6% of r²SCAN's value.", "in r²SCAN": {"form": "The guest is on a site of N, 0.09 Å from its centre. An atom of N lies off the sites, 1.86 Å from the guest.", "guest's nearest atoms' distances, Å": {"N": [1.86], "Ta": [2.38, 2.38, 2.38, 2.4]}, "guest's Bader charge, e": -0.43, "guest's Bader volume, Å³": 12.0, "guest's moment, μB": 0.0, "relaxation volume, Å³": 22.7, "atoms around the guest (x y z from it, Å)": "N -1.23 -0.71 -1.20; Ta -1.51 0.95 1.57; Ta 0.07 -1.79 1.57; Ta 1.59 0.92 1.52; Ta 1.62 0.93 -1.51; Ta -1.54 1.12 -1.49; Ta 0.21 -1.90 -1.49; N 0.06 0.03 2.97; N 0.18 0.10 -3.00; N -3.00 0.12 0.15; N -1.40 -2.66 0.15; N -1.45 2.65 0.05; N 1.55 2.59 0.02; N 1.57 -2.58 0.05; N 3.02 0.05 0.02", "strain energy of the fixed cell, eV": 0.42}}}, "compared": {"Ta-rich": {"lowest of these sites": {"r²SCAN": "Ta site", "PBEsol": "Ta site", "RPBE": "Ta site", "optB86b-vdW": "Ta site"}, "each route's highest saddle over the guest on its lowest site, eV": {"as an interstitial": {"r²SCAN": 9.22, "PBEsol": 8.87, "RPBE": 8.85, "optB86b-vdW": 8.83}, "by N vacancies": {"r²SCAN": 7.58, "PBEsol": 7.16, "RPBE": 7.22, "optB86b-vdW": 7.14}}, "lowest of these routes": {"r²SCAN": "by N vacancies", "PBEsol": "by N vacancies", "RPBE": "by N vacancies", "optB86b-vdW": "by N vacancies"}}, "N-rich": {"lowest of these sites": {"r²SCAN": "Ta site", "PBEsol": "Ta site", "RPBE": "Ta site", "optB86b-vdW": "Ta site"}, "each route's highest saddle over the guest on its lowest site, eV": {"as an interstitial": {"r²SCAN": 11.87, "PBEsol": 11.54, "RPBE": 10.74, "optB86b-vdW": 11.5}, "by N vacancies": {"r²SCAN": 15.54, "PBEsol": 15.16, "RPBE": 12.89, "optB86b-vdW": 15.15}}, "lowest of these routes": {"r²SCAN": "as an interstitial", "PBEsol": "as an interstitial", "RPBE": "as an interstitial", "optB86b-vdW": "as an interstitial"}}}, "notes_on_the_results": {"doubts": ["In r²SCAN the guest and a vacancy on the N sites still attract by 0.46 eV when 5.09 Å apart. If that comes from the cell's size, that site's solution, binding and activation energies are off by up to as much.", "The route by N vacancies has doubts, which its own record lists."]}, "run_times": ["r²SCAN relaxation of the perfect supercell, in our DFT code (128 atoms): 56 s on 16 vCPUs (AMD EPYC).", "r²SCAN single points at the full cutoff, on the fine mesh with a search for lower electronic states, and on the coarse mesh, in our DFT code (128 atoms): 532 s on 16 vCPUs (AMD EPYC).", "single points in PBEsol, RPBE, optB86b-vdW, in our DFT code (128 atoms): 117 s on 8 vCPUs (AMD EPYC).", "relaxations of a reference crystal or molecule in each functional, in our DFT code, 8 runs (1 to 8 atoms): 5 to 79 s each on 8 vCPUs (AMD EPYC).", "a search for single sites' forms with the learned potential PET-OMat-S 1.0, which only proposes structures, 2 runs (128 atoms): 50 to 85 s each on 4 vCPUs (AMD EPYC, Intel Xeon).", "r²SCAN relaxations of one site, in our DFT code, 2 runs (128 atoms): 98 to 100 s each on 8 vCPUs (AMD EPYC 9755, Intel Xeon 6975P-C).", "r²SCAN single points at the full cutoff, on the fine mesh with a search for lower electronic states, and on the coarse mesh, in our DFT code, 7 runs (128 to 129 atoms): 33 to 40 s each on one H100.", "single points in PBEsol, RPBE, optB86b-vdW, in our DFT code, 3 runs (128 to 129 atoms): 16 to 44 s each on one H100.", "a search for forms and paths with the learned potential PET-OMat-S 1.0, which only proposes structures (129 atoms): 1,910 s on 8 vCPUs (Intel Xeon).", "a stretch of the search for the lowest path, which is many r²SCAN relaxations and elastic bands, in our DFT code (129 atoms): 305 s on one H100."]}